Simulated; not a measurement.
{"material": "amorphous Al₂O₃", "defect": "La in place of Al", "method": "These results are calculated by density functional theory, in the hybrid HSE06 unless a key names another functional. The film is modelled by 6 periodic cells, with no surface, which were chosen from 8 for a low energy and a wide gap. First the learned potential PET-MAD-S 1.6 quenched them from the melt at about 60 K/ps, with springs to keep hot anions from pairing. r²SCAN then aged each by keeping whichever of over 100 local disturbances lowered it, and r²SCAN+rVV10 relaxed it to zero stress. Plain r²SCAN then relaxed its atoms once more. Each site is a random Al atom of a cell. The film only relaxes about the defect, and isn't melted or annealed with it, so an impurity that was there during growth may be bonded otherwise. Our plane-wave PAW DFT code relaxed each charge at fixed volume and spin, first in r²SCAN (500 eV) from distorted starts and from the neighbouring charges' structures, and then in HSE06 (450 eV) from the best of those, at the k-point (¼, ¼, ¼), with Γ too for the band edges. Spin–orbit coupling and zero-point motion are left out. Charged cells have Kumagai and Oba's correction, and vertical levels that of Gake et al., both in our own code, with the film's dielectric constants from perturbation theory in r²SCAN, at Γ in one to three of its cells.", "known_error": "In our tests, mostly on vacancies, H and main-group guests in oxides and nitrides, a site's thermodynamic level in HSE06 moved by 0.05 eV in VASP at the same structures (root mean square), by 0.2 in a cell four times as large, and by 0.2 with 60% more starts, which moved a mean of six sites by 0.1. Most hardly moved, and a few by 1 eV or more. Those starts moved HSE06's vertical levels by 0.4 eV, and formation energies in both HSE06 and r²SCAN by 0.2, apart from two sites in Si₃N₄. Where we compared them, HSE06's gaps of such cells lay from about 1.5 eV under measured ones (SiO₂ and AlN) to about 1 over (Nb₂O₅), so whether a level near an edge is in a real film's gap isn't settled.", "check_against_measurements": "In HSE06, eleven vertical levels in amorphous oxides were 0.9 eV from measured absorption, photoemission and detrapping energies (root mean square), which misses our bar of 0.6, though an absorption also has the attraction that these leave out. The error in a change was 1.2 eV, against 2.1 for predicting none. HSE06's thermodynamic levels in two silicate glasses failed against redox potentials in melts: under 80% of pairs were in order, and changes were worse than predicting none. A melt compensates each charge and these cells don't, and the errors follow the defect's charge, by about 1 eV for each unit.", "definitions": "A level is the Fermi level at which two relaxed charges are equal in energy, whatever barrier lies between them. A vertical level keeps the atoms of its first charge, and has no attraction between electron and hole. Each method's edges are its own highest filled and lowest empty levels of the same cell with nothing added. They can be tail states, and they and the film's own traps can lie on the miscoordinated atoms that a fast quench leaves. U is the level at which a charge gains an electron less that at which it loses one. It is given only at sites where every carrier is on or beside the defect, and the spin on the La changes in both steps with no bond between anions made or broken, so its mean needn't be the difference of the mean levels. A carrier counts as spread if under about half of it lies in a sphere of 15 atoms' volume. So small a cell can't hold a shallow, hydrogen-like state. A state with no unpaired electron is spin-restricted. Each method has its own state of each charge, which is the lowest that it found, except that one with a spread carrier has to be 0.7 eV lower to count, and one with a carrier trapped elsewhere 0.5 eV. Charges that weren't tried can be lower, as the film itself can trap further carriers. A bond is any contact within 0.45 Å of the covalent radii's sum that no third atom bridges at over 80°. Formation energies have the Fermi level at the method's own valence edge, and exchange atoms with double hcp La and fcc Al. They leave out what the glass itself gained, where undoing the defect shows a gain. If the La held all the change, its formal valence would be the charge plus 3. An atom's spin or share is that in its Voronoi cell.", "charges_tried": ["+1", "0", "−1"], "site": "3 of 6", "place_angstrom": [0.95, 1.42, 2.79], "bonds_of_the_Al_that_was_there_in_r2scan": "O at 1.73, O at 1.75, O at 1.77, O at 1.80 Å", "the_host_cells_atoms_by_number_of_bonds_in_r2scan": {"Al": {"4": 24, "5": 19, "6": 1}, "O": {"2": 4, "3": 59, "4": 3}}, "structure_before_relaxing_made_from_the_r2scan_host": {"lattice_angstrom": [[10.36, -0.039, 0.271], [-0.034, 10.699, -0.003], [0.277, 0.0, 10.578]], "positions_angstrom": {"Al1": [6.64, 3.49, 2.89], "Al2": [4.87, 0.6, 7.61], "Al3": [2.27, 4.06, 1.76], "Al4": [3.29, 3.56, 9.6], "Al5": [0.26, 8.84, 6.88], "Al6": [3.86, 2.22, 3.16], "Al7": [3.17, 7.87, 3.93], "Al8": [5.97, -0.2, 2.23], "Al9": [10.06, 8.43, 10.14], "Al10": [8.07, 2.17, 9.55], "Al11": [4.71, -0.04, 4.65], "Al12": [8.14, 10.13, 8.16], "Al13": [0.46, 6.26, 5.13], "Al14": [3.46, 5.35, 4.43], "Al15": [5.37, 5.02, 0.51], "Al16": [1.55, 4.8, 7.58], "Al17": [7.13, 4.72, 5.48], "Al18": [10.1, 0.79, 10.67], "Al19": [1.89, 7.46, 0.78], "Al20": [8.29, 7.27, 4.02], "Al21": [7.85, 9.95, 4.78], "Al22": [5.95, 6.98, 3.01], "Al23": [2.87, 0.37, 9.79], "Al24": [0.23, 5.87, 2.11], "Al25": [1.54, 1.74, 7.71], "Al26": [4.91, 2.13, 0.48], "Al27": [2.73, 7.64, 8.69], "Al28": [7.89, 6.03, 0.9], "Al29": [6.01, 8.45, 6.64], "Al30": [8.56, 1.35, 2.71], "Al31": [9.77, 3.57, 4.16], "Al32": [2.48, 9.98, 6.29], "Al33": [5.62, 10.11, 9.77], "Al34": [4.57, 7.96, 0.97], "Al35": [2.71, 10.08, 2.18], "Al36": [9.54, 3.67, 7.27], "Al37": [4.51, 5.61, 7.4], "Al38": [10.14, 9.27, 2.44], "Al39": [4.81, 3.06, 5.75], "Al40": [7.15, 7.49, 9.43], "Al41": [9.93, 0.85, 5.75], "Al42": [10.46, 4.06, 10.46], "Al43": [6.22, 3.58, 8.28], "O44": [9.73, 6.1, 3.99], "O45": [8.01, 3.18, 8.09], "O46": [0.76, 10.31, 5.93], "O47": [9.71, 9.16, 8.56], "O48": [5.12, 10.07, 6.33], "O49": [7.03, 6.0, 4.34], "O50": [5.39, 2.39, 2.24], "O51": [5.5, 8.72, 2.36], "O52": [8.98, 8.91, 3.73], "O53": [2.1, 6.56, 4.51], "O54": [1.24, 0.91, 9.28], "O55": [1.8, 3.81, 10.6], "O56": [6.08, 3.57, 4.6], "O57": [1.96, 5.85, 1.54], "O58": [8.75, 4.0, 5.64], "O59": [3.99, 3.88, 0.65], "O60": [2.33, 10.07, 0.54], "O61": [8.89, 0.64, 4.27], "O62": [9.52, 5.29, 1.0], "O63": [4.83, 7.33, 7.3], "O64": [8.72, 0.54, 9.47], "O65": [9.81, 9.76, 0.74], "O66": [3.24, 9.4, 4.8], "O67": [7.5, 0.5, 1.72], "O68": [6.82, 5.84, 10.0], "O69": [4.52, 6.76, 4.11], "O70": [0.61, 4.18, 2.72], "O71": [6.48, 0.24, 8.48], "O72": [6.27, 4.9, 6.99], "O73": [6.35, -0.06, 4.04], "O74": [3.4, 4.04, 3.31], "O75": [10.36, 2.04, 7.15], "O76": [5.26, 6.37, 12.15], "O77": [8.5, 10.51, 6.46], "O78": [2.94, 0.8, 7.09], "O79": [3.82, 1.87, 9.85], "O80": [7.62, 7.09, 2.31], "O81": [2.41, 2.12, 2.14], "O82": [4.13, 1.72, 4.85], "O83": [1.13, 10.33, 2.92], "O84": [2.72, 6.01, 7.96], "O85": [10.08, 7.45, 6.29], "O86": [6.79, 4.61, 1.56], "O87": [3.88, 4.59, 5.97], "O88": [6.04, 8.53, 10.32], "O89": [5.19, 0.34, 0.63], "O90": [4.09, 0.24, 2.92], "O91": [7.08, 8.35, 5.21], "O92": [0.41, 2.14, 4.32], "O93": [2.04, 8.68, 7.39], "O94": [2.98, 8.29, 2.2], "O95": [10.09, 1.34, 1.84], "O96": [8.33, 3.04, 3.17], "O97": [6.45, 2.78, 9.97], "O98": [4.09, 10.17, 8.88], "O99": [7.21, 8.49, 7.98], "O100": [10.36, 4.52, 8.72], "O101": [8.67, 7.4, 10.3], "O102": [3.35, 7.56, -0.3], "O103": [0.7, 4.76, 6.04], "O104": [5.34, 2.32, 7.24], "O105": [2.33, 3.29, 8.04], "O106": [1.25, 7.65, 9.76], "O107": [4.68, 4.48, 8.83], "O108": [9.48, 2.62, 10.47], "O109": [10.73, 7.66, 2.03], "La110": [0.95, 1.42, 2.79]}}, "gap_in_hse06_ev": 5.53, "gap_in_r2scan_ev": 4.41, "levels": [{"charges": "+1/0", "above_valence_edge_in_hse06_ev": 0.98, "below_conduction_edge_in_hse06_ev": 4.55, "above_valence_edge_in_r2scan_ev": 0.25, "notes_on_hse06": ["Here the spin changes on the atoms beside the La, and hardly on the La itself."]}, {"charges": "0/−1", "above_valence_edge_in_hse06_ev": 4.88, "below_conduction_edge_in_hse06_ev": 0.64, "above_valence_edge_in_r2scan_ev": 3.97, "notes_on_hse06": ["Here a carrier lies mainly on the film's atoms beyond the defect's first neighbours at charge −1, in a trap that the film has anyway or that the defect made."]}], "vertical_levels": [{"from_charge": "+1", "to_charge": "0", "above_valence_edge_in_hse06_ev": 2.9, "below_conduction_edge_in_hse06_ev": 2.63}], "states_in_hse06": [{"charge": "+1", "unpaired_electrons": 1, "carriers": "on or beside the defect", "lowest_of_the_charges_tried_at_fermi_levels": "below 0.98 eV", "formation_energy_in_r2scan_ev": 0.93, "correction_included_in_hse06_ev": 0.39, "bonds_of_the_added_La": "O at 2.31, O at 2.38, O at 2.42, O at 2.54, O at 2.55, O at 2.59, O at 2.61, O at 2.95 Å", "atoms_with_most_spin": [{"atom": "O83", "spin": 0.64, "from_the_added_atom_angstrom": 2.6, "bonds": "Al at 1.79, Al at 1.89, La at 2.55 Å"}, {"atom": "O109", "spin": 0.32, "from_the_added_atom_angstrom": 4.2, "bonds": "Al at 1.89, Al at 1.92, Al at 1.94, Al at 2.28 Å"}], "other_minima": [{"uncorrected_energy_over_this_in_hse06_ev": 0.95, "unpaired_electrons": 1}], "unpaired_electrons_tried_in_either_method": [1], "starts": {"HSE06": 3, "r²SCAN": 12}, "largest_force_ev_per_angstrom": 0.037, "relaxed_positions_of_atoms_that_moved_over_0.15_angstrom": {"Al1": [6.86, 3.31, 2.87], "Al2": [4.5, 0.78, 7.83], "Al5": [0.32, 8.79, 6.7], "Al6": [4.04, 2.38, 3.13], "Al7": [3.26, 8.0, 3.82], "Al8": [5.83, -0.11, 2.35], "Al9": [10.09, 8.2, 9.85], "Al11": [4.61, 0.13, 4.72], "Al12": [8.11, 9.98, 8.18], "Al13": [0.51, 6.29, 4.98], "Al14": [3.57, 5.49, 4.39], "Al15": [5.44, 5.02, 0.77], "Al18": [9.93, 0.74, 10.5], "Al20": [8.02, 7.62, 5.53], "Al21": [7.64, 10.12, 4.98], "Al22": [6.19, 7.17, 3.14], "Al23": [2.71, 0.4, 10.07], "Al24": [0.28, 5.57, 2.04], "Al27": [2.94, 7.67, 8.64], "Al28": [7.96, 5.88, 0.85], "Al29": [5.7, 8.88, 7.24], "Al30": [8.71, 1.03, 2.72], "Al31": [9.89, 3.27, 4.17], "Al33": [5.41, 10.0, 9.89], "Al34": [4.54, 7.92, 1.17], "Al35": [0.29, 9.69, 1.22], "Al38": [9.23, 7.8, 2.98], "Al40": [7.11, 7.41, 9.62], "Al42": [10.52, 3.93, 10.41], "O44": [9.97, 6.32, 3.74], "O47": [9.71, 9.03, 8.34], "O48": [4.54, 10.18, 6.47], "O49": [7.23, 6.29, 4.72], "O50": [5.53, 2.44, 2.17], "O51": [5.52, 8.79, 2.53], "O52": [8.29, 8.65, 4.15], "O60": [1.92, 10.18, 0.86], "O61": [9.0, 0.41, 4.32], "O62": [9.57, 5.12, 0.97], "O63": [4.64, 7.5, 7.68], "O64": [8.5, 0.57, 9.35], "O65": [9.57, 9.65, 0.19], "O66": [3.08, 9.56, 4.66], "O67": [7.44, 0.38, 1.84], "O68": [6.78, 5.75, 10.12], "O69": [4.64, 6.92, 4.2], "O70": [0.68, 4.05, 2.8], "O71": [6.15, -0.23, 8.34], "O73": [6.28, 0.16, 4.25], "O74": [3.52, 4.18, 3.26], "O76": [5.45, 6.4, 12.36], "O77": [8.44, 10.61, 6.57], "O78": [2.75, 0.85, 7.18], "O79": [3.84, 1.82, 9.69], "O80": [7.8, 7.06, 2.19], "O81": [2.7, 2.22, 1.98], "O82": [4.03, 1.92, 4.88], "O83": [0.19, 9.17, 2.93], "O85": [9.8, 7.44, 6.12], "O86": [6.94, 4.55, 1.66], "O88": [6.04, 8.51, 10.5], "O90": [4.17, 0.44, 3.01], "O91": [6.7, 8.75, 5.84], "O92": [0.48, 2.0, 4.51], "O93": [2.03, 8.56, 7.23], "O94": [2.98, 8.12, 2.11], "O95": [10.16, 0.74, 1.76], "O96": [8.5, 2.76, 3.13], "O98": [3.79, 10.08, 9.11], "O99": [7.26, 8.32, 8.16], "O101": [8.76, 7.14, 10.18], "O106": [1.39, 7.69, 9.67], "O109": [10.57, 7.72, 1.65], "La110": [1.76, 0.5, 3.19]}}, {"charge": "0", "unpaired_electrons": 0, "lowest_of_the_charges_tried_at_fermi_levels": "above 0.98 eV and below 4.88 eV", "formation_energy_in_r2scan_ev": 1.17, "bonds_of_the_added_La": "O at 2.36, O at 2.37, O at 2.38, O at 2.47, O at 2.58, O at 2.58, O at 2.59, O at 2.93 Å", "unpaired_electrons_tried_in_either_method": [0], "starts": {"HSE06": 1, "r²SCAN": 11}, "largest_force_ev_per_angstrom": 0.041, "relaxed_positions_of_atoms_that_moved_over_0.15_angstrom": {"Al1": [6.84, 3.31, 2.88], "Al2": [4.51, 0.77, 7.83], "Al6": [3.99, 2.36, 3.12], "Al7": [3.25, 8.0, 3.81], "Al8": [5.82, -0.1, 2.37], "Al9": [10.11, 8.13, 9.98], "Al11": [4.58, 0.13, 4.72], "Al12": [8.16, 9.92, 8.22], "Al13": [0.52, 6.31, 4.99], "Al14": [3.58, 5.5, 4.39], "Al15": [5.42, 5.02, 0.78], "Al18": [9.93, 0.72, 10.54], "Al20": [8.04, 7.63, 5.51], "Al21": [7.62, 10.12, 5.01], "Al22": [6.21, 7.2, 3.14], "Al23": [2.7, 0.39, 10.07], "Al24": [0.26, 5.69, 1.99], "Al25": [1.44, 1.8, 7.81], "Al27": [2.95, 7.66, 8.62], "Al28": [7.94, 5.89, 0.89], "Al29": [5.71, 8.88, 7.25], "Al30": [8.72, 1.04, 2.74], "Al31": [9.88, 3.3, 4.15], "Al33": [5.41, 9.99, 9.89], "Al34": [4.52, 7.92, 1.17], "Al35": [0.32, 9.64, 1.28], "Al38": [9.34, 7.91, 2.98], "Al40": [7.09, 7.39, 9.63], "Al42": [10.49, 3.92, 10.42], "O44": [9.99, 6.4, 3.75], "O47": [9.73, 8.97, 8.43], "O48": [4.53, 10.17, 6.47], "O49": [7.23, 6.29, 4.73], "O51": [5.5, 8.8, 2.53], "O52": [8.28, 8.68, 4.14], "O53": [2.19, 6.68, 4.54], "O60": [1.92, 10.16, 0.85], "O61": [8.89, 0.53, 4.39], "O62": [9.53, 5.07, 0.97], "O63": [4.65, 7.49, 7.68], "O64": [8.5, 0.53, 9.37], "O65": [9.58, 9.63, 0.25], "O66": [3.07, 9.55, 4.66], "O67": [7.42, 0.4, 1.88], "O68": [6.74, 5.74, 10.13], "O69": [4.64, 6.92, 4.2], "O71": [6.13, -0.23, 8.34], "O73": [6.24, 0.14, 4.27], "O74": [3.5, 4.18, 3.26], "O76": [5.45, 6.41, 12.37], "O77": [8.47, 10.54, 6.61], "O78": [2.76, 0.85, 7.19], "O79": [3.83, 1.81, 9.69], "O80": [7.83, 7.09, 2.22], "O81": [2.64, 2.23, 1.99], "O82": [4.02, 1.92, 4.88], "O83": [0.19, 9.31, 2.96], "O85": [9.8, 7.46, 6.13], "O86": [6.91, 4.56, 1.68], "O87": [3.96, 4.71, 5.92], "O88": [6.03, 8.51, 10.5], "O90": [4.15, 0.44, 3.01], "O91": [6.71, 8.73, 5.86], "O92": [0.46, 2.02, 4.51], "O93": [2.04, 8.55, 7.22], "O94": [2.96, 8.1, 2.1], "O95": [10.16, 0.78, 1.76], "O96": [8.5, 2.79, 3.11], "O98": [3.78, 10.07, 9.11], "O99": [7.25, 8.31, 8.18], "O101": [8.72, 7.11, 10.19], "O103": [0.64, 4.92, 6.07], "O106": [1.43, 7.68, 9.62], "O109": [10.49, 7.58, 1.51], "La110": [1.69, 0.44, 3.22]}}, {"charge": "−1", "unpaired_electrons": 1, "carriers": "some trapped elsewhere in the film", "lowest_of_the_charges_tried_at_fermi_levels": "above 4.88 eV", "formation_energy_in_r2scan_ev": 5.14, "correction_included_in_hse06_ev": -0.04, "bonds_of_the_added_La": "O at 2.37, O at 2.37, O at 2.37, O at 2.47, O at 2.55, O at 2.56, O at 2.61, O at 2.94 Å", "atoms_with_most_spin": [{"atom": "Al20", "spin": 0.37, "from_the_added_atom_angstrom": 5.8, "bonds": "O at 1.78, O at 1.81, O at 1.83, O at 2.02 Å"}, {"atom": "Al17", "spin": 0.17, "from_the_added_atom_angstrom": 6.8, "bonds": "O at 1.74, O at 1.79, O at 1.82, O at 1.82 Å"}], "unpaired_electrons_tried_in_either_method": [1], "starts": {"HSE06": 2, "r²SCAN": 11}, "largest_force_ev_per_angstrom": 0.022, "relaxed_positions_of_atoms_that_moved_over_0.15_angstrom": {"Al1": [6.87, 3.34, 2.88], "Al2": [4.52, 0.78, 7.84], "Al5": [0.37, 8.8, 6.74], "Al6": [4.04, 2.37, 3.15], "Al7": [3.24, 8.0, 3.81], "Al8": [5.83, -0.15, 2.38], "Al9": [10.12, 8.13, 9.95], "Al11": [4.62, 0.15, 4.75], "Al12": [8.21, 9.93, 8.23], "Al13": [0.51, 6.3, 4.99], "Al14": [3.56, 5.5, 4.38], "Al15": [5.44, 5.01, 0.76], "Al17": [7.27, 4.83, 5.49], "Al18": [9.94, 0.71, 10.55], "Al19": [1.96, 7.35, 0.72], "Al20": [8.0, 7.43, 5.58], "Al21": [7.65, 10.02, 5.04], "Al22": [6.21, 7.15, 3.13], "Al23": [2.69, 0.37, 10.06], "Al24": [0.27, 5.66, 1.99], "Al27": [2.98, 7.68, 8.63], "Al28": [7.97, 5.9, 0.87], "Al29": [5.72, 8.88, 7.27], "Al30": [8.71, 0.99, 2.75], "Al31": [9.88, 3.25, 4.11], "Al32": [2.63, 10.0, 6.37], "Al33": [5.4, 9.99, 9.91], "Al34": [4.52, 7.9, 1.18], "Al35": [0.31, 9.61, 1.28], "Al38": [9.33, 7.87, 3.01], "Al39": [4.97, 3.25, 5.79], "Al40": [7.1, 7.4, 9.64], "Al42": [10.51, 3.92, 10.41], "O44": [9.98, 6.33, 3.75], "O47": [9.77, 8.99, 8.41], "O48": [4.54, 10.18, 6.48], "O49": [7.1, 6.26, 4.5], "O50": [5.53, 2.45, 2.18], "O51": [5.5, 8.76, 2.53], "O52": [8.33, 8.56, 4.24], "O56": [6.25, 3.65, 4.54], "O58": [8.83, 3.9, 5.5], "O60": [1.9, 10.16, 0.85], "O61": [8.9, 0.47, 4.39], "O62": [9.55, 5.07, 0.96], "O63": [4.68, 7.48, 7.7], "O64": [8.51, 0.54, 9.37], "O65": [9.59, 9.62, 0.23], "O66": [3.08, 9.56, 4.67], "O67": [7.43, 0.33, 1.87], "O68": [6.75, 5.75, 10.11], "O69": [4.6, 6.93, 4.19], "O71": [6.09, -0.18, 8.37], "O72": [6.15, 4.79, 6.87], "O73": [6.28, 0.05, 4.28], "O74": [3.51, 4.18, 3.25], "O76": [5.45, 6.38, 12.36], "O77": [8.47, 10.56, 6.62], "O78": [2.78, 0.87, 7.2], "O79": [3.84, 1.79, 9.69], "O80": [7.84, 7.13, 2.16], "O81": [2.69, 2.21, 2.0], "O82": [4.13, 1.96, 4.91], "O83": [0.18, 9.3, 2.97], "O85": [9.95, 7.5, 6.11], "O86": [6.95, 4.56, 1.65], "O88": [6.02, 8.5, 10.52], "O90": [4.18, 0.45, 3.04], "O91": [6.71, 8.66, 5.89], "O92": [0.48, 1.99, 4.48], "O93": [2.09, 8.58, 7.24], "O94": [2.95, 8.11, 2.1], "O95": [10.15, 0.76, 1.75], "O96": [8.51, 2.75, 3.07], "O98": [3.76, 10.02, 9.13], "O99": [7.24, 8.41, 8.25], "O101": [8.75, 7.1, 10.15], "O102": [3.46, 7.43, -0.26], "O106": [1.44, 7.69, 9.62], "O109": [10.51, 7.56, 1.52], "La110": [1.71, 0.42, 3.2]}}]}